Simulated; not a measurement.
{"formula": "AgRhSe4", "space_group": "P2/m", "property": "orbital make-up of the electronic states", "method": {"name": "r²SCAN, with Löwdin's projections of the states", "program": "our DFT code", "known_error": "In our tests on 61 crystals, our DFT code and VASP agreed within 0.05 eV on a centre and 1 point on a share nine times in ten, but another choice of orbitals often changes a share by 10 to 60% of itself, and typically moves a centre by 0.1 eV, or by 0.3 for an early metal's d and 0.7 for a metal's p."}, "notes": ["Our DFT code projects the states on free atoms' orbitals, made orthogonal by Löwdin's method, and our own script averages over energy, so counts and shares are approximate.", "A shell's centre is the mean energy of the middle 80% of its filled states, over all its element's atoms, and its marks are the means around their 10% and 90% points. Its count includes its share of the bonds, so a formally empty shell has one too.", "Energies are from the Fermi level, and states are counted down to −12 eV, or −17 for Se 4p. A shell may have gaps between its marks, so its centre is a mean and needn't be a level. Weight in a distant band can pull a mark far out, and the centre too.", "Densities of states are of both spins, and are converged to about 5%, except beside narrow peaks and in dips. Those at the Fermi level are averaged over about 0.1 eV, so beside a steep edge they take in its tail.", "The rest of the states lies in shells that aren't named, such as most elements' outer s, or in no orbital, as between the atoms. Most metals' empty p shells aren't projected on, so their neighbours' counts and shares take in part of that weight.", "These states are calculated without spin–orbit coupling, which would split Se 4p.", "The remaining notes are on the crystal's structure and ground state.", "r²SCAN puts Cu's and Ag's filled d levels too high, so such a compound's gap is typically 0.6 to 1.1 eV too narrow, and can close."], "values": {"filled_shells": {"Ag 4d": {"electrons_per_atom": 9.5, "centre_eV": -4.97, "lower_mark_eV": -6.1, "upper_mark_eV": -3.4}, "Rh 4d": {"electrons_per_atom": 7.9, "centre_eV": -2.9, "lower_mark_eV": -5.2, "upper_mark_eV": -1.2}, "Se 4p": {"electrons_per_atom": 4.3, "centre_eV": -3.41, "lower_mark_eV": -6.1, "upper_mark_eV": -1.0}}, "states_at_the_fermi_level_per_eV_per_atom": 0.15, "mean_states_per_eV_per_atom_in_ranges_from_the_fermi_level": {"−1.5 to 0 eV": 0.56, "−0.3 to 0 eV": 0.12, "0 to 0.3 eV": 0.28, "0 to 1.5 eV": 0.39}, "shares_at_the_fermi_level_percent": {"Se 4p": 72, "Rh 4d": 14, "Ag 4d": 10, "the rest": 5}, "states_at_the_fermi_level_per_eV_per_atom_of_its_element": {"Ag 4d": 0.087, "Rh 4d": 0.12, "Se 4p": 0.16}}, "structure": {"cell": {"a": 4.875, "b": 3.75, "c": 7.198, "beta": 92.73}, "sites": [["Ag", "1a", 0, 0, 0], ["Rh", "1f", 0, 0.5, 0.5], ["Se", "2m", 0.2966, 0, 0.3962], ["Se", "2n", 0.2161, 0.5, 0.8191]], "relaxed_in": "r²SCAN", "starting_structure": "a calculated one from the Alexandria database"}, "ground_state": {"method": "r²SCAN", "program": "our DFT code", "energy_above_hull_meV_per_atom": 34, "magnetic_order": "none"}, "notes_on_the_results": {"notes": ["Within 1.5 eV of the Fermi level the density of states, per eV and atom and averaged over about 0.1 eV, is highest (1.12) at −1.45 eV. Within 1.5 eV of the Fermi level it is lowest (0.11) at −0.10 eV."]}, "run_times": {"this_property": ["Our DFT code, r²SCAN single point with density of states (6 atoms, 350 k-points, 2,268-point k-mesh for the density of states): 24 s on 16 vCPUs (AMD EPYC)."]}}